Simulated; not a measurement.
{"material": "amorphous SiO₂/largely crystalline HfO₂ with an oxide layer of 75% Sr and 25% Eu", "family": "dipole layers between amorphous silica and largely crystalline hafnia", "design": {"dopant": "Eu", "codopant": "Sr", "share": 75}, "added_cations_1e14_per_cm2": {"Eu": 1.81, "Sr": 5.44}, "method": "Learned potentials made this structure. NEP89 quenched the two films, and PET-MAD relaxed them, and then, with every mass set to 25 u, melted the middle of the stack at 5000 K, held it at 3200 K for 4.5 ps, cooled it to 1400 K in 9 ps and then to 100 K, and relaxed it. r²SCAN in VASP at 420 eV (PAW, Γ point, dipole correction) then relaxed it for up to 12 steps, towards 0.12 eV/Å. Atoms tagged 0 stayed where the potentials put them, and those tagged 2 moved as one body. A threshold shift is the vacuum step of a blank, which is the same stack with a layer of HfO₂, less this stack's. The learned potential is poor for open 4f shells, so it melted Y in place of Eu, and only the DFT relaxation tells the two apart. There Eu is trivalent, with its 4f electrons held in the core, so their levels are left out of the gap. Our DFT code has no PAW file of Eu, Gd or Yb with 4f in the core, so VASP calculated these cells. The undoped ones are our DFT code's.", "check_against_measurements": "This method missed its check: for six elements, differences between mean shifts were 0.32 V off, where 0.25 was allowed and predicting no change gives 0.44. That supports a large change's direction, and not its size. The other quantities are unchecked. No measured shift was compared for Eu. Measured with Sr alone, in other stacks: the most negative of five caps of unknown dose (Kirsch et al., Applied Physics Letters, 2008), whose shifts were 0.25 to 0.6 V in size (Sivasubramani et al., VLSI Symposium 2007).", "limits": "There is no silicon channel, gate metal or fixed charge, and the layer was put at the interface by hand. The potentials have no explicit long-range electrostatics. PET-MAD's energies favour large dipoles more than r²SCAN's do, so it probably exaggerates differences between layers. The slab's free faces can set its gap. The melt's height is fixed by an assumed volume for each oxide, which the added thickness mostly repeats.", "note": "This is one small glass. Its step scatters from glass to glass by 0.6 to 1.2 V, depending on the layer, so only the mean of many is a prediction. A state's shares are of its weight inside VASP's PAW spheres, and another division would give other shares.", "zero_of_the_shifts": "The blank only adds HfO₂ to HfO₂, which should shift nothing, yet its vacuum step lies 0.26 ± 0.05 V from that of the stack with no layer, for an unknown cause. So the zero of these shifts is unsure by about that much, and those from the blank were mostly more negative than the measured ones.", "threshold_shift_of_all_cells_V": {"mean": -1.008, "standard_error": 0.083, "cells": 128, "mean_from_the_stack_with_no_layer": -0.743}, "r2SCAN": {"vacuum_step_hafnia_less_silica_eV": -1.799, "slab_gap_eV": 4.127, "highest_filled_state_shares": {"Si": 0.01, "O": 0.97, "Hf": 0.02, "Sr": 0.0, "Eu": 0.0}, "lowest_empty_state_shares": {"Si": 0.0, "O": 0.15, "Hf": 0.85, "Sr": 0.0, "Eu": 0.0}, "threshold_shift_V": -0.603, "largest_force_left_eV_per_angstrom": 0.149, "dopants": {"Eu": {"effective_coordination_number": 5.41, "oxygen_bond_angstrom": 2.333, "share_of_its_oxygens_on_Si": 0.33, "share_of_its_oxygens_on_Hf": 0.67}, "Sr": {"effective_coordination_number": 5.26, "oxygen_bond_angstrom": 2.56, "share_of_its_oxygens_on_Si": 0.69, "share_of_its_oxygens_on_Hf": 0.42}}, "Si_O_Si_bridges": 40, "oxygens_on_one_Si": 16, "O_O_bonds": 0}, "structure_from_the_learned_potentials": {"cell_angstrom": [10.5, 10.5, 29.0], "elements": "Si O O O O O Si Si Si O O Si O O O O Si O Si O O Si Si O O O Si O O Si O O Si Si O Si O Si O O Si Si Si O O O O O Si O O O O O O O O O Si O O O Si O Si O Si O O O Si O Hf Hf Hf O O O O O O O O O O O O Hf Hf Hf O O Hf Hf Hf O Hf Hf O Hf Hf O O O O O Hf O O O Hf Hf O Hf O O O Hf O Hf O O O O O O O O Hf O O O O O O Hf Hf Hf O Hf O O O O O O O Sr O Eu Sr Sr O Eu O O Sr O O Sr Sr", "tags": "11100010111010010101100000010100011110001100100101010010101101101001010122221122211221111112112221212121112211112111221221111222221221212221112211111111111111111", "positions_angstrom": [[9.816, 6.448, 10.912], [9.058, 5.443, 9.821], [5.882, 8.981, 10.022], [1.648, 9.165, 5.554], [3.771, 7.743, 5.176], [7.476, 1.032, 5.817], [0.994, 2.916, 13.46], [8.667, 5.42, 8.23], [6.246, 4.076, 14.52], [1.099, 7.461, 14.166], [5.78, 3.78, 10.939], [5.131, 8.196, 5.963], [8.912, 9.832, 12.04], [7.151, 5.95, 8.11], [3.136, 3.356, 7.119], [7.779, 3.811, 14.15], [9.757, 3.975, 6.208], [9.046, 6.488, 12.33], [4.71, 3.02, 7.091], [3.966, 1.817, 10.883], [1.903, 4.224, 9.368], [0.182, 9.459, 6.17], [2.316, 7.725, 5.872], [6.136, 0.165, 7.839], [9.752, 8.157, 5.832], [8.655, 4.036, 7.396], [6.038, 0.501, 6.279], [4.552, 8.852, 12.191], [9.465, 2.635, 5.402], [1.848, 4.587, 10.965], [4.958, 1.707, 6.153], [1.26, 6.576, 5.453], [10.224, 6.617, 6.018], [4.827, 8.025, 10.882], [10.296, 1.795, 13.577], [5.243, 2.385, 10.186], [7.776, 10.039, 18.326], [5.891, 5.716, 7.121], [1.317, 1.88, 8.421], [0.708, 3.971, 6.925], [6.616, 10.281, 9.352], [4.984, 5.003, 11.729], [0.189, 0.71, 8.58], [9.818, 6.382, 7.589], [5.887, 4.881, 15.882], [0.458, 9.828, 7.746], [9.933, 0.17, 5.454], [6.465, 1.197, 10.241], [9.016, 1.282, 6.17], [1.221, 3.38, 11.868], [6.062, 6.858, 5.947], [10.455, 0.224, 10.109], [9.345, 1.273, 7.791], [4.539, 5.926, 8.013], [3.613, 7.668, 9.847], [2.402, 7.455, 7.482], [9.891, 7.997, 10.334], [9.585, 5.311, 5.28], [2.331, 7.421, 15.199], [3.373, 4.936, 11.462], [4.741, 8.423, 7.534], [5.494, 6.532, 11.301], [5.933, 0.95, 14.908], [5.104, 2.772, 8.636], [9.359, 9.525, 10.533], [5.697, 9.625, 5.457], [1.774, 3.389, 7.99], [0.847, 5.872, 11.099], [5.662, 4.224, 6.521], [5.355, 4.759, 13.303], [3.788, 7.325, 8.289], [8.166, 9.832, 9.446], [4.357, 4.523, 23.384], [7.857, 9.775, 23.402], [6.107, 1.858, 22.287], [7.857, 0.743, 22.01], [4.621, 10.039, 17.916], [2.253, 6.097, 16.185], [6.108, 8.481, 23.772], [4.358, 3.27, 21.799], [7.861, 8.525, 21.817], [6.135, 7.396, 20.021], [9.933, 9.932, 19.607], [6.105, 5.67, 23.817], [6.104, 0.424, 23.823], [5.54, 2.558, 14.81], [6.089, 2.122, 20.15], [2.54, 6.376, 18.176], [4.351, 8.845, 19.641], [7.93, 9.088, 16.448], [6.03, 9.958, 20.012], [4.357, 0.742, 22.002], [9.791, 6.197, 18.293], [0.73, 3.302, 19.591], [4.356, 9.777, 23.399], [0.856, 0.744, 22.003], [0.857, 4.524, 23.39], [7.796, 3.396, 19.728], [4.359, 8.522, 21.816], [6.076, 0.831, 18.406], [7.855, 4.523, 23.388], [8.066, 7.496, 17.93], [2.607, 0.427, 23.82], [7.887, 2.159, 18.123], [9.516, 0.072, 16.456], [4.224, 7.575, 17.91], [2.608, 7.113, 22.297], [9.603, 3.231, 23.763], [9.587, 2.093, 20.184], [0.404, 2.267, 17.906], [4.471, 3.413, 19.512], [1.003, 8.758, 19.792], [9.61, 8.483, 23.773], [7.763, 8.586, 19.758], [9.327, 4.602, 19.442], [4.489, 0.173, 14.969], [7.858, 5.998, 22.004], [9.606, 1.861, 22.291], [6.186, 8.21, 16.062], [9.608, 7.114, 22.298], [2.609, 5.672, 23.817], [2.247, 8.854, 16.057], [2.606, 9.848, 19.739], [9.514, 7.362, 20.17], [2.603, 2.667, 20.021], [2.608, 3.231, 23.755], [0.852, 3.271, 21.806], [9.608, 0.426, 23.824], [2.607, 1.86, 22.286], [7.856, 3.271, 21.802], [3.892, 4.894, 18.27], [9.607, 5.671, 23.818], [0.858, 5.996, 22.003], [1.119, 5.038, 18.682], [0.857, 8.522, 21.816], [9.502, 0.858, 18.312], [0.857, 9.778, 23.398], [6.108, 7.114, 22.296], [6.106, 3.229, 23.757], [4.308, 9.028, 16.143], [6.324, 4.598, 19.196], [9.419, 5.487, 16.506], [4.358, 5.996, 21.999], [2.607, 8.484, 23.77], [0.472, 4.212, 14.314], [6.764, 0.472, 13.631], [4.712, 2.29, 17.93], [8.226, 1.833, 12.272], [0.789, 7.592, 18.145], [5.975, 6.186, 17.626], [0.112, 9.858, 14.411], [3.434, 3.528, 15.973], [2.348, 2.284, 14.078], [9.877, 6.141, 14.359], [8.808, 8.244, 14.895], [6.695, 0.487, 16.279], [3.56, 0.523, 12.683], [3.886, 7.539, 14.774], [2.658, 7.264, 20.119], [9.388, 3.05, 15.845], [7.057, 8.459, 13.039]]}, "structure_after_r2SCAN": {"cell_angstrom": [10.5, 10.5, 29.0], "elements": "Si O O O O O Si Si Si O O Si O O O O Si O Si O O Si Si O O O Si O O Si O O Si Si O Si O Si O O Si Si Si O O O O O Si O O O O O O O O O Si O O O Si O Si O Si O O O Si O Hf Hf Hf O O O O O O O O O O O O Hf Hf Hf O O Hf Hf Hf O Hf Hf O Hf Hf O O O O O Hf O O O Hf Hf O Hf O O O Hf O Hf O O O O O O O O Hf O O O O O O Hf Hf Hf O Hf O O O O O O O Sr O Eu Sr Sr O Eu O O Sr O O Sr Sr", "tags": "11100010111010010101100000010100011110001100100101010010101101101001010122221122211221111112112221212121112211112111221221111222221221212221112211111111111111111", "positions_angstrom": [[9.767, 6.477, 10.878], [9.048, 5.433, 9.81], [5.869, 8.96, 10.014], [1.648, 9.165, 5.554], [3.771, 7.743, 5.176], [7.476, 1.032, 5.817], [0.859, 2.908, 13.339], [8.667, 5.42, 8.23], [6.084, 4.041, 14.374], [0.955, 7.623, 13.782], [5.672, 3.739, 10.95], [5.131, 8.196, 5.963], [8.913, 9.832, 12.022], [7.151, 5.95, 8.11], [3.136, 3.356, 7.119], [7.604, 3.792, 13.953], [9.757, 3.975, 6.208], [8.932, 6.516, 12.257], [4.71, 3.02, 7.091], [3.837, 1.778, 10.802], [1.858, 4.272, 9.329], [0.182, 9.459, 6.17], [2.316, 7.725, 5.872], [6.136, 0.165, 7.839], [9.752, 8.157, 5.832], [8.655, 4.036, 7.396], [6.038, 0.501, 6.279], [4.486, 8.832, 12.162], [9.465, 2.635, 5.402], [1.768, 4.624, 10.915], [4.958, 1.707, 6.153], [1.26, 6.576, 5.453], [10.224, 6.617, 6.018], [4.785, 8.016, 10.853], [10.108, 1.858, 13.43], [5.149, 2.353, 10.179], [7.439, 10.124, 18.131], [5.891, 5.716, 7.121], [1.317, 1.88, 8.421], [0.708, 3.971, 6.925], [6.579, 10.277, 9.352], [4.89, 5.013, 11.663], [0.189, 0.71, 8.58], [9.818, 6.382, 7.589], [5.717, 4.779, 15.763], [0.458, 9.828, 7.746], [9.933, 0.17, 5.454], [6.369, 1.172, 10.252], [9.016, 1.282, 6.17], [1.106, 3.406, 11.769], [6.062, 6.858, 5.947], [10.468, 0.212, 10.106], [9.345, 1.273, 7.791], [4.539, 5.926, 8.013], [3.562, 7.694, 9.83], [2.402, 7.455, 7.482], [9.851, 8.009, 10.274], [9.585, 5.311, 5.28], [2.077, 7.553, 14.931], [3.285, 4.963, 11.411], [4.741, 8.423, 7.534], [5.441, 6.513, 11.215], [5.739, 0.932, 14.657], [5.104, 2.772, 8.636], [9.345, 9.536, 10.514], [5.697, 9.625, 5.457], [1.774, 3.389, 7.99], [0.794, 5.917, 11.088], [5.662, 4.224, 6.521], [5.193, 4.827, 13.243], [3.788, 7.325, 8.289], [8.141, 9.876, 9.456], [3.967, 4.612, 23.123], [7.468, 9.865, 23.141], [5.717, 1.948, 22.026], [7.467, 0.833, 21.749], [4.263, 10.103, 17.655], [1.713, 6.299, 15.948], [5.719, 8.57, 23.511], [3.968, 3.359, 21.538], [7.471, 8.614, 21.556], [5.758, 7.473, 19.773], [9.581, 10.01, 19.39], [5.715, 5.759, 23.556], [5.714, 0.514, 23.562], [5.355, 2.53, 14.539], [5.706, 2.185, 19.901], [2.164, 6.454, 17.922], [3.966, 8.921, 19.38], [7.663, 9.175, 16.262], [5.645, 10.022, 19.752], [3.967, 0.832, 21.741], [9.445, 6.27, 18.107], [0.348, 3.394, 19.363], [3.967, 9.866, 23.138], [0.467, 0.833, 21.742], [0.467, 4.614, 23.129], [7.404, 3.465, 19.481], [3.97, 8.612, 21.555], [5.714, 0.896, 18.162], [7.466, 4.612, 23.127], [7.751, 7.587, 17.724], [2.217, 0.516, 23.559], [7.514, 2.234, 17.892], [9.179, 0.194, 16.271], [3.836, 7.656, 17.66], [2.219, 7.202, 22.036], [9.214, 3.32, 23.502], [9.196, 2.174, 19.947], [0.044, 2.343, 17.711], [4.09, 3.477, 19.246], [0.635, 8.835, 19.544], [9.22, 8.572, 23.512], [7.384, 8.658, 19.52], [8.938, 4.669, 19.22], [4.312, 0.138, 14.595], [7.468, 6.088, 21.743], [9.216, 1.951, 22.03], [5.94, 8.284, 15.829], [9.219, 7.203, 22.037], [2.219, 5.761, 23.556], [2.016, 9.05, 15.668], [2.238, 9.917, 19.478], [9.149, 7.441, 19.941], [2.219, 2.76, 19.778], [2.218, 3.32, 23.494], [0.463, 3.36, 21.545], [9.218, 0.515, 23.563], [2.217, 1.949, 22.025], [7.467, 3.36, 21.541], [3.496, 4.948, 17.979], [9.217, 5.76, 23.557], [0.469, 6.085, 21.742], [0.756, 5.144, 18.508], [0.468, 8.611, 21.555], [9.13, 0.948, 18.128], [0.467, 9.867, 23.137], [5.718, 7.203, 22.035], [5.716, 3.318, 23.496], [4.076, 9.103, 15.889], [5.906, 4.65, 19.018], [9.102, 5.495, 16.36], [3.969, 6.085, 21.738], [2.217, 8.573, 23.509], [0.437, 4.193, 14.259], [6.769, 0.431, 13.551], [4.349, 2.348, 17.687], [8.068, 1.897, 12.152], [0.423, 7.687, 17.901], [5.646, 6.257, 17.404], [-0.104, 9.962, 14.265], [3.219, 3.54, 15.694], [2.185, 2.182, 13.906], [9.826, 6.194, 14.296], [8.65, 8.275, 14.824], [6.345, 0.519, 16.115], [3.142, 0.364, 12.433], [3.67, 7.466, 14.697], [2.277, 7.339, 19.858], [9.173, 3.06, 15.652], [7.018, 8.432, 12.916]]}, "run_times": ["melt and quench of 2 cells with the learned potential PET-MAD, 64 runs (161 atoms): 1,931 to 5,747 s each on 4 vCPUs (AMD EPYC, Intel Xeon).", "r²SCAN relaxation in VASP, 128 runs (161 atoms): 1,063 to 5,224 s each on 16 vCPUs (AMD EPYC, Intel Xeon).", "HSE06 single point in VASP, 4 runs (161 atoms): 1,303 to 2,457 s each on 16 vCPUs (AMD EPYC, Intel Xeon)."]}